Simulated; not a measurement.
{"formula": "Cs4UO2(CO3)3", "space_group": "C2/c", "property": "relaxed structure and formation energy", "method": {"name": "r²SCAN", "program": "dft", "known_error": "On compounds of Pa to Cm in our tests, with or without rVV10, it missed over 50 measured formation enthalpies by 0.07 to 0.08 eV per atom and 147 volumes by 2.2% on average."}, "notes": ["A learned potential took the relaxation's first steps, and DFT finished it. No distortion of lower symmetry was looked for, except any that an order of spins or orbitals brings, so the crystal may be unstable against one.", "The values with spin–orbit coupling rest on a further run, with no atom moved. All the others leave it out. With Pa to Cm we haven't tested the coupling's effect on the formation energy against measurement, and it can differ much between functionals and between programs.", "The hull is built from a list of measured and predicted phases of these elements, in the same method. Most of those were relaxed by a learned potential and then loosely by DFT, which in a few left the potential's cell as it was.", "In our tests the cohesive energies of Th to Cm missed by up to 1 eV per atom.", "A label such as Cs1 counts that element's sites, in the structure's order.", "The formation energy is relative to bcc Cs, α-U, graphite and O₂ molecules.", "Our list of phases has no other structure of this formula, so none was compared.", "Uranium has no stable isotope, so this crystal is radioactive.", "Where empty 5f levels set the gap, that in r²SCAN can be far narrower than a hybrid functional's, and we haven't tested it against measurement.", "With spin–orbit coupling a gap in r²SCAN is usually too narrow, so it needn't be nearer the real one than the gap without."], "values": {"formation_energy_eV_per_atom": -2.21, "energy_above_hull_meV_per_atom": 0, "cohesive_energy_eV_per_atom": 5.49, "band_gap_eV": 2.51, "gap_is_direct": true, "least_direct_gap_eV": 2.51, "density_g_per_cm3": 4.51, "volume_Å3_per_atom": 19.04, "magnetic_order": "none", "formation_energy_with_spin_orbit_eV_per_atom": -2.216, "band_gap_with_spin_orbit_eV": 2.32, "least_direct_gap_with_spin_orbit_eV": 2.32, "dimensions_of_bonding": 3, "is_polar": false, "nearest_neighbours_Å": {"C–O": 1.25, "U–O": 1.82, "Cs–O": 3.04}, "neighbours": {"Cs1 and Cs2": "9 O at 3.04 to 3.45 Å [more O from 3.94 Å]", "U": "8 O (2 at 1.82 and 6 at 2.44 Å, the nearest two 180° apart) [distorted UO₈ hexagonal bipyramid]", "C1 and C2": "3 O at 1.25 to 1.31 Å", "O1": "1 C at 1.26 Å and 4 Cs (2 at 3.12 and 2 at 3.20 Å)", "O2, O3 and O4": "1 C at 1.31 Å, 1 U at 2.44 Å and 3 Cs at 3.05 to 3.38 Å", "O5": "1 U at 1.82 Å and 4 Cs at 3.26 to 3.45 Å", "O6": "1 C at 1.25 Å and 3 Cs (1 at 3.04, 1 at 3.10 and 1 at 3.11 Å)"}, "shortest_distances_of_other_pairs_Å": {"Cs–C": 3.57, "Cs–Cs": 3.83}, "lowest_mixture_of_other_formulas": [{"formula": "Cs2C2O5", "space_group": "P2_1", "share_of_atoms": 0.663, "formation_energy_eV_per_atom": -1.755, "structure_is_from": "our own calculations"}, {"formula": "Cs4U5O17", "space_group": "Pbcn", "share_of_atoms": 0.274, "formation_energy_eV_per_atom": -3.082}, {"formula": "Cs2CO3", "space_group": "P2_1/c", "share_of_atoms": 0.063, "formation_energy_eV_per_atom": -1.882, "structure_is_from": "the Materials Project"}], "energy_above_that_mixture_meV_per_atom": -83}, "structure": {"cell": {"a": 11.592, "b": 9.636, "c": 12.979, "beta": 93.67}, "sites": [["Cs", "8f", 0.1073, 0.1727, 0.0394], ["Cs", "8f", 0.1855, 0.3325, 0.3461], ["U", "4e", 0, 0.685, 0.25], ["C", "4e", 0, 0.9847, 0.25], ["C", "8f", 0.1151, 0.4609, 0.5933], ["O", "4e", 0, 0.115, 0.25], ["O", "8f", 0.038, 0.0888, 0.6747], ["O", "8f", 0.0579, 0.4742, 0.1622], ["O", "8f", 0.0923, 0.3282, 0.5865], ["O", "8f", 0.1435, 0.3152, 0.8158], ["O", "8f", 0.1877, 0.4808, 0.0407]], "relaxed_in": "r²SCAN", "before_relaxation": {"source": "a calculated one from the Materials Project", "space_group": "C2/c", "cell": {"a": 11.769, "b": 9.773, "c": 13.179, "beta": 93.08}, "sites": [["Cs", "8f", 0.1073, 0.1726, 0.0384], ["Cs", "8f", 0.1853, 0.3326, 0.3459], ["U", "4e", 0, 0.6846, 0.25], ["C", "4e", 0, 0.9828, 0.25], ["C", "8f", 0.1165, 0.4608, 0.5948], ["O", "4e", 0, 0.1126, 0.25], ["O", "8f", 0.038, 0.0906, 0.675], ["O", "8f", 0.0594, 0.4749, 0.1638], ["O", "8f", 0.0939, 0.3284, 0.5884], ["O", "8f", 0.1426, 0.3155, 0.8163], ["O", "8f", 0.1885, 0.4811, 0.0415]]}}, "notes_on_the_results": {"notes": ["Through its 8 O, U shares edges with 3 C. Through its 3 O, each C shares an edge with 1 U. That count leaves out Cs.", "The relaxed crystal is itself among the listed phases, one from the Materials Project, and the Materials Project or the COD lists a sample in its space group.", "No moments survive from a start with parallel spins.", "The band gap is direct, at the zone-boundary point k = (0.5, 0.5, 0). The conduction bands are as low at the zone-boundary point k = (1, 0, 0), to within 0.01 eV. Here k is in the reciprocal axes of the conventional cell."]}, "run_times": {"relaxation_and_ground_state": ["The learned potential PET-OMat, first guess at the structure, which DFT may not use (38 atoms): 13 s on 4 vCPUs (AMD EPYC).", "r²SCAN single point, 2 runs (38 atoms): 36 s (16 k-points, spin-polarised) and 45 s (75 k-points) on 16 vCPUs (AMD EPYC).", "r²SCAN single point (38 atoms, 8 k-points): 39 s on 4 vCPUs (AMD EPYC).", "r²SCAN relaxation (38 atoms, 16 k-points, 10 steps): 2.5 min on 16 vCPUs (AMD EPYC).", "r²SCAN single point with band energies, 2 runs (38 atoms, 16 k-points): 34 s (bands at 39 k-points) and 46 s (bands at 53 k-points) on 16 vCPUs (AMD EPYC).", "r²SCAN+SOC single point with band energies, 2 runs (38 atoms, 8 k-points): 3.8 min (bands at 11 k-points) and 46 min (with a search for the band edges over many further k-points) on 16 vCPUs (AMD EPYC).", "Together these used 15 vCPU-hours."]}}